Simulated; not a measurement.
{"formula": "Y2HfO5", "space_group": "Cmcm", "property": "Bader charges", "method": {"name": "r²SCAN, with Bader's analysis of the density", "program": "our DFT code", "known_error": "In our tests on over 100 crystals, our DFT code's and VASP's mean charges of an element differed by 0.01 e in the median, and by about 0.3 e at most, in perchlorates, where our DFT code's match a calculation with all the electrons."}, "notes": ["A Bader charge is not an oxidation state: in a salt it's usually smaller, and in an alloy it also counts how the atoms share the space.", "Our own script averages the atoms' charges, and gives any maximum of the density on a bond between two like atoms of a non-metal or metalloid to those atoms.", "The values leave out spin–orbit coupling.", "The remaining notes are on the crystal's structure and ground state.", "The gap in r²SCAN is typically 20 to 30% too narrow, by our tests."], "caution": "The crystal's structure or ground state is in some doubt; see the notes after the results.", "structure": {"cell": {"a": 4.09, "b": 11.188, "c": 10.835}, "sites": [["Y", "8f", 0, 0.1395, 0.0662], ["Hf", "4c", 0, 0.8231, 0.25], ["O", "4c", 0, 0.2653, 0.25], ["O", "8f", 0, 0.0486, 0.6191], ["O", "8f", 0, 0.2909, 0.5875]], "relaxed_in": "r²SCAN", "starting_structure": "a calculated one from the Materials Project"}, "values": {"mean_charges_e": {"Y": 2.22, "Hf": 2.7, "O": -1.43}, "mean_basin_volumes_Å3": {"Y": 13.2, "Hf": 10.6, "O": 17.3}}, "ground_state": {"method": "r²SCAN", "program": "our DFT code", "energy_above_hull_meV_per_atom": 50, "magnetic_order": "none"}, "notes_on_the_results": {"notes": ["The remaining notes are on the crystal's structure and ground state.", "Another structure of this formula, one from the Materials Project in space group Pnma, lies 18 meV per atom below the crystal."]}, "run_times": {"this_property": ["Our DFT code, r²SCAN single point with Bader charges (16 atoms, 180 k-points): 33 s on 4 vCPUs (AMD EPYC)."]}}